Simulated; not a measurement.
{"formula": "KTl2NpCl8", "space_group": "P2/m", "property": "orbital make-up of the electronic states", "method": {"name": "r²SCAN+rVV10, with Löwdin's projections of the states", "program": "our DFT code", "known_error": "In our tests on 61 crystals, our DFT code and VASP agreed within 0.05 eV on a centre and 1 point on a share nine times in ten, but another choice of orbitals often changes a share by 10 to 60% of itself, and typically moves a centre by 0.1 eV, or by 0.3 for an early metal's d and 0.7 for a metal's p."}, "notes": ["Our DFT code projects the states on free atoms' orbitals, made orthogonal by Löwdin's method, and our own script averages over energy, so counts and shares are approximate.", "A shell's centre is the mean energy of the middle 80% of its filled states, over all its element's atoms, and its marks are the means around their 10% and 90% points. Its count includes its share of the bonds, so a formally empty shell has one too.", "Energies are from the Fermi level, and states are counted down to −12 eV, or −17 for K 3p, Tl 6s, Tl 6p, Np 6d and Cl 3p. A shell may have gaps between its marks, so its centre is a mean and needn't be a level. Weight in a distant band can pull a mark far out, and the centre too.", "In reality the 5f states of Np are much changed by spin–orbit coupling and by correlation, which are left out, so their figures are only a rough guide.", "Densities of states are of both spins, and are converged to about 5%, except beside narrow peaks and in dips. Those at the Fermi level are averaged over about 0.1 eV, so beside a steep edge they take in its tail.", "The empty d shell of K isn't projected on, though those of Ca, Sr and Ba are. So the other atoms' figures take in part of that weight, and can read up to about a fifth higher than they would beside one of those three.", "The rest of the states lies in shells that aren't named, such as most elements' outer s, or in no orbital, as between the atoms. Most metals' empty p shells aren't projected on, so their neighbours' counts and shares take in part of that weight.", "The d shell of Np is wide enough to take in part of the neighbours' states, so its weight in the filled states and at the Fermi level can be too high.", "These states are calculated without spin–orbit coupling, which would split Tl 6p.", "The remaining notes are on the crystal's structure and ground state.", "A partly filled 5f shell has several states in r²SCAN, and a calculation can end in one that is up to 0.1 eV per atom above the lowest, with another gap and another ranking of the magnetic orders.", "The ground state's moments on neptunium are the spins alone, without the orbital moments that spin–orbit coupling brings. The real moments on neptunium, and their order, may be quite different, or they may vanish.", "r²SCAN+rVV10 can give a metal moments that are too large, or that the real one lacks, and can choose the wrong order."], "caution": "The crystal's structure or ground state is in some doubt; see the notes after the results.", "values": {"filled_shells": {"K 3p": {"electrons_per_atom": 6.0, "centre_eV": -12.2, "lower_mark_eV": -12.3, "upper_mark_eV": -12.1}, "Tl 6s": {"electrons_per_atom": 1.8, "centre_eV": -3.49, "lower_mark_eV": -5.2, "upper_mark_eV": -0.3}, "Tl 6p": {"electrons_per_atom": 0.9, "centre_eV": null, "lower_mark_eV": null, "upper_mark_eV": -1.8}, "Np 6d": {"electrons_per_atom": 2.1, "centre_eV": null, "lower_mark_eV": null, "upper_mark_eV": -2.6}, "Np 5f": {"electrons_per_atom": 3.8, "centre_eV": -1.09, "lower_mark_eV": -2.5, "upper_mark_eV": -0.4}, "Cl 3p": {"electrons_per_atom": 5.4, "centre_eV": -2.41, "lower_mark_eV": -3.7, "upper_mark_eV": -1.3}}, "states_at_the_fermi_level_per_eV_per_atom": 0.087, "mean_states_per_eV_per_atom_in_ranges_from_the_fermi_level": {"−1.5 to 0 eV": 0.46, "−0.3 to 0 eV": 0.4, "0 to 0.3 eV": 0.24, "0 to 1.5 eV": 0.19}, "shares_at_the_fermi_level_percent": {"Cl 3p": 52, "Tl 6s": 35, "Np 5f": 7, "Tl 6p": 2, "Np 6d": 2, "the rest": 2}, "states_at_the_fermi_level_per_eV_per_atom_of_its_element": {"Tl 6s": 0.18, "Tl 6p": 0.013, "Np 6d": 0.016, "Np 5f": 0.073, "Cl 3p": 0.068}}, "structure": {"cell": {"a": 6.599, "b": 8.95, "c": 6.604, "beta": 91.59}, "sites": [["K", "1a", 0, 0, 0], ["Tl", "2l", 0.5, 0.2456, 0.5], ["Np", "1b", 0, 0.5, 0], ["Cl", "2m", 0.3829, 0, 0.2611], ["Cl", "2n", 0.3392, 0.5, 0.2103], ["Cl", "4o", 0.1273, 0.289, 0.7624]], "relaxed_in": "r²SCAN+rVV10", "starting_structure": "a calculated one from the Alexandria database"}, "ground_state": {"method": "r²SCAN+rVV10", "program": "our DFT code", "energy_above_hull_meV_per_atom": 112, "magnetic_order": "ferromagnetic"}, "notes_on_the_results": {"notes": ["Part of Tl 6p lies far down, among the s bands, which pull its lower mark down to −14.6 eV, and can pull its centre too, which comes out at −5.52 eV, so neither is given as a value.", "Part of Np 6d lies far down, among the s bands, which pull its lower mark down to −14.9 eV, and can pull its centre too, which comes out at −5.41 eV, so neither is given as a value.", "Within 1.5 eV of the Fermi level the density of states, per eV and atom and averaged over about 0.1 eV, is highest (1.24) at +1.45 eV. Unaveraged, it is under 0.002, as in a gap or a very light band, from about +0.38 to +1.33 eV.", "The remaining notes are on the crystal's structure and ground state.", "The crystal's strongest bonds, judged by their lengths, formed layers before its relaxation, and now form a three-dimensional network.", "r²SCAN puts the filled 5f levels of neptunium too high and the empty ones too low, which can close a gap, and then makes its magnetic order unreliable. Such salts are usually insulators, so the real crystal may well have a gap."]}, "run_times": {"this_property": ["Our DFT code, r²SCAN+rVV10 single point with density of states (12 atoms, 144 k-points, 800-point k-mesh for the density of states, spin-polarised): 4.6 min on 16 vCPUs (Intel Xeon)."]}}